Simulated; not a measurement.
{"formula": "K6CoF8", "space_group": "R-3m", "property": "Bader charges", "method": {"name": "r²SCAN+U (U = 2.3 eV on Co), with Bader's analysis of the density", "program": "our DFT code", "known_error": "In our tests on over 100 crystals, our DFT code's and VASP's mean charges of an element differed by 0.01 e in the median, and by about 0.3 e at most, in perchlorates, where our DFT code's match a calculation with all the electrons."}, "notes": ["A Bader charge is not an oxidation state: in a salt it's usually smaller, and in an alloy it also counts how the atoms share the space.", "Our own script averages the atoms' charges, and gives any maximum of the density on a bond between two like atoms of a non-metal or metalloid to those atoms.", "The remaining notes are on the crystal's structure and ground state.", "In our tests on five chlorides and bromides, the gap in r²SCAN with a U was up to 1.5 eV too narrow. We have tested no fluoride, whose gap may be several eV too narrow.", "r²SCAN+U can choose the wrong magnetic order, or give one to a crystal that really has none.", "With a U, an order of the d orbitals can distort a crystal far more than it really does."], "caution": "The crystal's structure or ground state is in some doubt; see the notes after the results.", "values": {"mean_charges_e": {"K": 0.88, "Co": 1.52, "F": -0.85}, "mean_basin_volumes_Å3": {"K": 19.2, "Co": 9.6, "F": 16.6}}, "structure": {"cell": {"a": 7.375, "c": 17.991}, "sites": [["K", "9d", 0.5, 0, 0.5], ["K", "9e", 0.5, 0, 0], ["Co", "3a", 0, 0, 0], ["F", "6c", 0, 0, 0.2498], ["F", "18h", 0.1338, 0.8662, 0.0666]], "relaxed_in": "r²SCAN+U (U = 2.3 eV on Co)", "starting_structure": "a calculated one, made by putting other elements into a structure from the Materials Project or the Crystallography Open Database and relaxing it with the learned potential PET-OMat"}, "ground_state": {"method": "r²SCAN+U", "program": "our DFT code", "energy_above_hull_meV_per_atom": 26, "magnetic_order": "ferromagnetic", "kind_of_order_is_decided_in_this_method": false}, "notes_on_the_results": {"notes": ["The basins leave out 9% of the cell, where the density is under 0.001 electrons per bohr³.", "The remaining notes are on the crystal's structure and ground state.", "The crystal's structure is within 0.1 Å of space group Fm-3m.", "The crystal's relaxation began in space group Fm-3m with 15 atoms in the primitive cell, and didn't keep that symmetry.", "The magnetic order is undecided, since the lowest states are too close to rank with confidence. The spins lie 7.4 Å or more apart and hardly couple, so they would be paramagnetic at all but the lowest temperatures."]}, "run_times": {"this_property": ["Our DFT code, r²SCAN+U single point with Bader charges (15 atoms, 6×6×6 k-mesh, spin-polarised): 33 s on 16 vCPUs (Intel Xeon)."]}}